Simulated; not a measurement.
{"title": "Infrared bands before and after a step. First ligand exchange, on β-Si₃N₄(0001) with 6.0 NH₂ and 6.0 NH per nm²: Si(nPr)Cl₃ binds at N–H and loses Cl as HCl", "sort": "first ligand exchange", "process": "Steps of this sort occur in an inhibitor's adsorption for area-selective deposition. These molecules and this surface are one of many combinations that were calculated for comparison, and need not be a working process.", "equation": "N–H* + Si(nPr)Cl₃ → N–Si(nPr)Cl₂* + HCl", "notation": "A star marks what is bound to the surface. nPr is propyl.", "surface": "β-Si₃N₄(0001) with 6.0 NH₂ and 6.0 NH per nm²", "molecules": ["Si(nPr)Cl₃, trichloro(propyl)silane", "HCl, hydrogen chloride"], "series": [{"series": "on several surfaces: Si(nPr)Cl₃ binds at X–H and loses Cl as HCl", "what_changes": "the surface", "here": "β-Si₃N₄(0001) with 6.0 NH₂ and 6.0 NH per nm²"}, {"series": "on β-Si₃N₄(0001) with 6.0 NH₂ and 6.0 NH per nm²: Si(nPr)L₃ binds at N–H and loses L as HL", "what_changes": "the ligand L", "here": "Cl"}, {"series": "on β-Si₃N₄(0001) with 6.0 NH₂ and 6.0 NH per nm²: a precursor of Si binds at N–H and loses Cl as HCl", "what_changes": "the rest of the precursor", "here": "Si(nPr)Cl₃"}], "method": {"structures": "The slab was cut from the bulk crystal, with five atomic planes. Its lowest layers are held at the bulk's places, and their cut bonds are capped with H. Its top was annealed with the learned potential PET-MAD-S 1.6, and r²SCAN+rVV10 then chose among several forms. The cell has r²SCAN+rVV10's own lattice constants. The crystal's own narrow channels run straight through the slab, to its held back. A learned potential (or in a few steps a rule) proposed the step's product, and r²SCAN+rVV10 in our DFT code relaxed it and the surface before the step. Lower forms may exist. The periodic cell is 13.16 by 13.16 Å at 120°, with about 10 Å of vacuum along z. For this record each method relaxed all but the 60 held atoms again, in that same cell, by our quasi-Newton optimiser on VASP's forces, to 0.015 eV/Å unless a doubt says otherwise.", "dft": "Plane-wave PAW DFT in VASP 6.6.1, with a cutoff of 520 eV, the Γ point alone, Gaussian smearing of 0.01 eV, a dipole correction, and no spin unless a note says so. A value is r²SCAN+rVV10's unless it names another method.", "vibrations": "Each method's force constants are from central differences of its forces, at ±0.03 Å, or ±0.015 Å for an H on C, N, O, F or another H. Only the atoms whose positions are listed move: the added and the reacting groups, some other groups whose bond to H the step stretches, shortens or turns, and some of the atoms that hold them. The others are held in place, and atoms that a translation of the slab relates share their constants.", "bands": "A band gathers nearby modes with one assignment, and gives their summed intensity and their mean wavenumber, weighted by the intensities of r²SCAN+rVV10's modes. Another method's modes, and those with every moving H replaced by D, are matched by overlap, and left out where that is poor. Modes under 300 cm⁻¹ aren't given, nor the slab's own, nor most that are dark because like groups move out of phase. A band's coupling is the kinetic energy that the held neighbours would have as free masses, as a share of its own. It's stated from 4%, where the band is less sure, and the band is left out from 8%, or from 30% for a ligand's own motion. Some that are given still lie among the slab's own phonons, and would mix with them.", "assignments": "Our code makes the assignments, by each bond's share of the potential energy and the bends' kinetic energies. Shares are rough for bends, and for bonds in a ring or a bridge, so a name with a share under half is unsure too. “On” lists a group's bonded neighbours, and a dash says nothing of a bond's order. Symmetric and antisymmetric compare a bridge's bonds to like atoms, and otherwise the like bonds of the atom that is named first. A skeletal bend changes the directions of the named atom's bonds to heavy atoms. Its share is scaled down above 1100 cm⁻¹, where such motion is mostly recoil. A group is called hydrogen-bonded if its H points towards a C, N, O or F within 2.2 Å, and weakly so within 2.6 Å. Those limits are 2.3 and 2.9 Å for a heavier chalcogen or halogen, and 1.8 and 2.05 Å for a hydride. A force constant is the Cartesian one between the bond's two atoms, along the bond, and not a valence one.", "intensities": "An intensity is the usual double-harmonic one, per mole of cells, for only the named directions of the field. The normal one is from the slope of the whole cell's dipole, so it includes the slab's screening, and is that for a field in the vacuum. That slope is found from the forces in fields of ±0.1 V/Å in PBEsol, and otherwise from the displacements. The in-plane one sums both directions, from PBEsol's Born charges by perturbation theory, with no dipole correction. These are rough on so few k-points, and what their sum misses zero by is taken off the slab's own heavy atoms. ", "anharmonicity": "“With anharmonicity” is an estimate for stretches of H, which takes each bond as a Morse oscillator whose exponent is from DFT's forces at ±0.06 Å, with one exponent for all of a carbon's H. It's rough for hydrogen-bonded groups."}, "known_errors": ["Against 27 measured bands of groups on oxides and nitrides, mostly as powders or films, r²SCAN+rVV10's wavenumbers (with anharmonicity for stretches of H, and otherwise harmonic) are a median 1.5% off, or 27 cm⁻¹, with 11 too high. 25 are within 6%, and the worst is 9% off. Of 24 differences of 20 cm⁻¹ or more between like bands, 19 have the right sign, and their median error is 60%. 2 more measured bands couldn't be matched with a calculated one. 1 hadn't finished, and couldn't turn the verdict. That missed our marks, which were a median of 2.5%, nine in ten within 6%, four signs in five, and differences to 50%.", "Intensities weren't checked on surfaces. In 21 measured bands of 8 small gases, r²SCAN+rVV10's are a median 18% off, and lie between 0.7 and 1.6 times the measured ones, which are themselves unsure by 10 to 20%.", "The former's intensities of over 10 km/mol changed by a median of under 1% (at most 87%).", "The former's intensities of over 10 km/mol changed by a median 3% (at most 25%).", "Wavenumbers are unscaled, and are for this one structure at rest, with its periodic images moving in phase. Overtones, Fermi resonances, line widths, temperature, other conformers and sites, and coupling to groups that are held are all left out."], "before_the_step": {"moving_atoms": "Si₃N₅H₈", "modes_given": "20 of 48", "bands": [{"assignment": "antisymmetric N–H stretch of weakly hydrogen-bonded NH₂ on Si", "at": "N134 N143 N152", "modes": 3, "harmonic_per_cm": {"r²SCAN+rVV10": 3600, "rev-vdW-DF2": 3491, "PBEsol": 3509}, "with_anharmonicity_per_cm": 3441, "harmonic_with_D_per_cm": 2654, "bond_Å": {"r²SCAN+rVV10": 1.011, "rev-vdW-DF2": 1.021, "PBEsol": 1.023}, "force_constant_eV_per_Å2": 41.8, "hydrogen_bond": "2.24 Å from H to N"}, {"assignment": "symmetric N–H stretch of weakly hydrogen-bonded NH₂ on Si", "at": "N134 N143 N152", "modes": 3, "harmonic_per_cm": {"r²SCAN+rVV10": 3498, "rev-vdW-DF2": 3391, "PBEsol": 3366}, "with_anharmonicity_per_cm": 3339, "harmonic_with_D_per_cm": 2529, "normal_intensity_km_per_mol": {"r²SCAN+rVV10": 0.0, "rev-vdW-DF2": 0.1, "PBEsol": 6.3}, "bond_Å": {"r²SCAN+rVV10": 1.011, "rev-vdW-DF2": 1.021, "PBEsol": 1.023}, "force_constant_eV_per_Å2": 41.8, "hydrogen_bond": "2.24 Å from H to N"}, {"assignment": "N–H stretch of weakly hydrogen-bonded NH on two Si", "at": "N101 N104", "modes": 2, "harmonic_per_cm": {"r²SCAN+rVV10": 3394, "rev-vdW-DF2": 3260, "PBEsol": 3162}, "with_anharmonicity_per_cm": 3222, "harmonic_with_D_per_cm": 2479, "bond_Å": {"r²SCAN+rVV10": 1.021, "rev-vdW-DF2": 1.032, "PBEsol": 1.04}, "force_constant_eV_per_Å2": 38.1, "hydrogen_bond": "2.24 Å from H to N"}, {"assignment": "scissor of NH₂ on Si", "at": "N134 N143 N152", "modes": 3, "harmonic_per_cm": {"r²SCAN+rVV10": 1530, "rev-vdW-DF2": 1481, "PBEsol": 1443}, "range_per_cm": [1525, 1532], "by_field_per_cm": {"normal": 1532, "in_plane": 1525}, "harmonic_with_D_per_cm": 1148}, {"assignment": "bend of NH on two Si", "at": "N101 N104", "modes": 2, "harmonic_per_cm": {"r²SCAN+rVV10": 1215, "rev-vdW-DF2": 1190, "PBEsol": 1188}, "range_per_cm": [1209, 1226], "by_field_per_cm": {"normal": 1226, "in_plane": 1215}, "normal_intensity_km_per_mol": {"r²SCAN+rVV10": 24, "rev-vdW-DF2": 22, "PBEsol": 20}}, {"assignment": "antisymmetric Si–N stretch of NH on two Si", "at": "N101", "coupling_percent": 5, "modes": 1, "harmonic_per_cm": {"r²SCAN+rVV10": 948, "rev-vdW-DF2": 926, "PBEsol": 930}, "bond_Å": {"r²SCAN+rVV10": 1.709, "rev-vdW-DF2": 1.718, "PBEsol": 1.718}, "force_constant_eV_per_Å2": 20.4}, {"assignment": "rock of NH₂ on Si", "at": "N134 N143 N152", "share_percent": 79, "modes": 3, "harmonic_per_cm": {"r²SCAN+rVV10": 875, "rev-vdW-DF2": 863, "PBEsol": 874}, "range_per_cm": [874, 909], "harmonic_with_D_per_cm": 696}, {"assignment": "Si–N stretch of NH₂ on Si", "at": "N134 N143 N152", "modes": 3, "harmonic_per_cm": {"r²SCAN+rVV10": 832, "rev-vdW-DF2": 807, "PBEsol": 818}, "range_per_cm": [825, 846], "by_field_per_cm": {"normal": 846, "in_plane": 829}, "harmonic_with_D_per_cm": 789, "bond_Å": {"r²SCAN+rVV10": 1.728, "rev-vdW-DF2": 1.741, "PBEsol": 1.732}, "force_constant_eV_per_Å2": 20.2}], "strongest_left_out_for_their_coupling": ["wag of NH₂ on Si", "torsion of NH₂ on Si", "bend of NH on two Si", "symmetric Si–N stretch of NH on two Si", "antisymmetric Si–N stretch of NH on two Si", "skeletal bend at Si on four N"], "agreement": "rev-vdW-DF2's wavenumbers lie a mean 2.7% below r²SCAN+rVV10's, and it agrees on the order of 5 of 5 pairs of bands 20 to 200 cm⁻¹ apart. PBEsol's wavenumbers lie a mean 3.1% below r²SCAN+rVV10's, and it agrees on the order of 5 of 5 pairs of bands 20 to 200 cm⁻¹ apart.", "positions_Å": "Si86 1.54 9.81 11.77; Si89 3.90 11.62 11.77; Si92 1.14 12.76 11.77; N101 4.56 10.05 11.69; N104 2.17 6.52 11.69; H125 4.14 9.42 12.37; H128 2.93 6.48 12.37; N134 2.10 8.97 13.17; H137 2.03 9.51 14.03; H140 1.79 8.02 13.31; N143 4.34 12.52 13.17; H147 3.91 12.20 14.03; H149 5.32 12.73 13.30; N152 0.14 12.69 13.17; H155 0.64 12.48 14.03; H158 -0.53 13.43 13.31"}, "after_the_step": {"moving_atoms": "Si₄C₃H₁₄N₅Cl₂", "modes_given": "43 of 84", "bands": [{"assignment": "antisymmetric N–H stretch of weakly hydrogen-bonded NH₂ on Si", "at": "N143 N152", "modes": 2, "harmonic_per_cm": {"r²SCAN+rVV10": 3603, "rev-vdW-DF2": 3493, "PBEsol": 3489}, "range_per_cm": [3601, 3606], "with_anharmonicity_per_cm": 3444, "harmonic_with_D_per_cm": 2656, "bond_Å": {"r²SCAN+rVV10": 1.011, "rev-vdW-DF2": 1.02, "PBEsol": 1.023}, "force_constant_eV_per_Å2": 42.0, "hydrogen_bond": "2.42 Å from H to Cl or N"}, {"assignment": "symmetric N–H stretch of weakly hydrogen-bonded NH₂ on Si", "at": "N143 N152", "modes": 2, "harmonic_per_cm": {"r²SCAN+rVV10": 3503, "rev-vdW-DF2": 3395, "PBEsol": 3385}, "with_anharmonicity_per_cm": 3344, "harmonic_with_D_per_cm": 2532, "bond_Å": {"r²SCAN+rVV10": 1.011, "rev-vdW-DF2": 1.021, "PBEsol": 1.023}, "force_constant_eV_per_Å2": 41.9, "hydrogen_bond": "2.50 Å from H to Cl or N"}, {"assignment": "N–H stretch of weakly hydrogen-bonded NH on two Si", "at": "N101", "modes": 1, "harmonic_per_cm": {"r²SCAN+rVV10": 3461, "rev-vdW-DF2": 3339, "PBEsol": 3305}, "with_anharmonicity_per_cm": 3298, "harmonic_with_D_per_cm": 2528, "bond_Å": {"r²SCAN+rVV10": 1.017, "rev-vdW-DF2": 1.028, "PBEsol": 1.031}, "force_constant_eV_per_Å2": 39.6, "hydrogen_bond": "2.43 Å from H to N"}, {"assignment": "N–H stretch of hydrogen-bonded NH on two Si", "at": "N104", "modes": 1, "harmonic_per_cm": {"r²SCAN+rVV10": 3309, "rev-vdW-DF2": 3165, "PBEsol": 3083}, "with_anharmonicity_per_cm": 3123, "harmonic_with_D_per_cm": 2418, "bond_Å": {"r²SCAN+rVV10": 1.025, "rev-vdW-DF2": 1.038, "PBEsol": 1.045}, "force_constant_eV_per_Å2": 36.4, "hydrogen_bond": "2.13 Å from H to N"}, {"assignment": "antisymmetric C–H stretch of CH₃ on C", "at": "C161", "modes": 2, "harmonic_per_cm": {"r²SCAN+rVV10": 3086, "rev-vdW-DF2": 2996, "PBEsol": 3016}, "range_per_cm": [3081, 3091], "by_field_per_cm": {"normal": 3089, "in_plane": 3084}, "with_anharmonicity_per_cm": 2957, "harmonic_with_D_per_cm": 2285, "normal_intensity_km_per_mol": {"r²SCAN+rVV10": 28, "rev-vdW-DF2": 25, "PBEsol": 16}, "in_plane_intensity_km_per_mol": {"PBEsol": 60}, "bond_Å": {"r²SCAN+rVV10": 1.094, "rev-vdW-DF2": 1.103, "PBEsol": 1.104}, "force_constant_eV_per_Å2": 29.5}, {"assignment": "antisymmetric C–H stretch of CH₂ on two C", "at": "C162", "share_percent": 58, "mixed_with": "antisymmetric C–H stretch of CH₂ on C and Si (25%); antisymmetric C–H stretch of CH₃ on C (17%)", "modes": 1, "harmonic_per_cm": {"r²SCAN+rVV10": 3063, "rev-vdW-DF2": 2978, "PBEsol": 2990}, "with_anharmonicity_per_cm": 2932, "harmonic_with_D_per_cm": 2267, "normal_intensity_km_per_mol": {"r²SCAN+rVV10": 2.1, "rev-vdW-DF2": 0.3, "PBEsol": 1.0}, "in_plane_intensity_km_per_mol": {"PBEsol": 1.9}, "bond_Å": {"r²SCAN+rVV10": 1.095, "rev-vdW-DF2": 1.103, "PBEsol": 1.106}, "force_constant_eV_per_Å2": 29.3}, {"assignment": "N–H stretch of hydrogen-bonded NH on two Si, mixed with one C–H stretch", "modes": 2, "harmonic_per_cm": {"r²SCAN+rVV10": 3042, "rev-vdW-DF2": 2935}, "hydrogen_bond": "1.82 Å from H to N"}, {"assignment": "symmetric C–H stretch of CH₃ on C", "at": "C161", "share_percent": 63, "mixed_with": "symmetric C–H stretch of CH₂ on two C (32%)", "modes": 1, "harmonic_per_cm": {"r²SCAN+rVV10": 3011, "rev-vdW-DF2": 2929, "PBEsol": 2944}, "with_anharmonicity_per_cm": 2882, "harmonic_with_D_per_cm": 2163, "normal_intensity_km_per_mol": {"r²SCAN+rVV10": 8.1, "rev-vdW-DF2": 2.8, "PBEsol": 2.9}, "in_plane_intensity_km_per_mol": {"PBEsol": 29}, "bond_Å": {"r²SCAN+rVV10": 1.094, "rev-vdW-DF2": 1.103, "PBEsol": 1.104}, "force_constant_eV_per_Å2": 29.5}, {"assignment": "symmetric C–H stretch of CH₂ on two C", "at": "C162", "share_percent": 56, "mixed_with": "symmetric C–H stretch of CH₃ on C (38%)", "modes": 1, "harmonic_per_cm": {"r²SCAN+rVV10": 3009, "rev-vdW-DF2": 2925, "PBEsol": 2938}, "with_anharmonicity_per_cm": 2878, "harmonic_with_D_per_cm": 2192, "normal_intensity_km_per_mol": {"r²SCAN+rVV10": 0.0, "rev-vdW-DF2": 0.2, "PBEsol": 2.8}, "in_plane_intensity_km_per_mol": {"PBEsol": 24}, "bond_Å": {"r²SCAN+rVV10": 1.097, "rev-vdW-DF2": 1.106, "PBEsol": 1.107}, "force_constant_eV_per_Å2": 28.7}, {"assignment": "symmetric C–H stretch of CH₂ on C and Si", "at": "C163", "modes": 1, "harmonic_per_cm": {"r²SCAN+rVV10": 2989, "rev-vdW-DF2": 2906, "PBEsol": 2924}, "with_anharmonicity_per_cm": 2859, "harmonic_with_D_per_cm": 2175, "normal_intensity_km_per_mol": {"r²SCAN+rVV10": 0.1, "rev-vdW-DF2": 0.6, "PBEsol": 0.0}, "in_plane_intensity_km_per_mol": {"PBEsol": 5.9}, "bond_Å": {"r²SCAN+rVV10": 1.099, "rev-vdW-DF2": 1.108, "PBEsol": 1.109}, "force_constant_eV_per_Å2": 28.6}, {"assignment": "scissor of NH₂ on Si", "at": "N143 N152", "modes": 2, "harmonic_per_cm": {"r²SCAN+rVV10": 1533, "rev-vdW-DF2": 1484, "PBEsol": 1443}, "range_per_cm": [1529, 1534], "harmonic_with_D_per_cm": 1151}, {"assignment": "antisymmetric deformation of CH₃ on C", "at": "C161", "modes": 2, "harmonic_per_cm": {"r²SCAN+rVV10": 1484, "rev-vdW-DF2": 1441, "PBEsol": 1422}, "range_per_cm": [1479, 1487], "harmonic_with_D_per_cm": 1065, "normal_intensity_km_per_mol": {"r²SCAN+rVV10": 4.8, "rev-vdW-DF2": 5.0, "PBEsol": 7.4}, "in_plane_intensity_km_per_mol": {"PBEsol": 12}}, {"assignment": "scissor of CH₂ on two C", "at": "C162", "modes": 1, "harmonic_per_cm": {"r²SCAN+rVV10": 1467, "rev-vdW-DF2": 1427, "PBEsol": 1412}, "normal_intensity_km_per_mol": {"r²SCAN+rVV10": 0.5, "rev-vdW-DF2": 0.4, "PBEsol": 0.2}, "in_plane_intensity_km_per_mol": {"PBEsol": 6.7}}, {"assignment": "scissor of CH₂ on C and Si", "at": "C163", "modes": 1, "harmonic_per_cm": {"r²SCAN+rVV10": 1423, "rev-vdW-DF2": 1383, "PBEsol": 1360}, "harmonic_with_D_per_cm": 1050, "normal_intensity_km_per_mol": {"r²SCAN+rVV10": 1.0, "rev-vdW-DF2": 0.7, "PBEsol": 0.3}, "in_plane_intensity_km_per_mol": {"PBEsol": 0.5}}, {"assignment": "umbrella of CH₃ on C", "at": "C161", "modes": 1, "harmonic_per_cm": {"r²SCAN+rVV10": 1387, "rev-vdW-DF2": 1354, "PBEsol": 1334}, "normal_intensity_km_per_mol": {"r²SCAN+rVV10": 2.5, "rev-vdW-DF2": 2.1, "PBEsol": 2.9}, "in_plane_intensity_km_per_mol": {"PBEsol": 1.3}}, {"assignment": "wag of CH₂ on two C", "at": "C162", "share_percent": 67, "modes": 1, "harmonic_per_cm": {"r²SCAN+rVV10": 1360, "rev-vdW-DF2": 1326, "PBEsol": 1307}, "normal_intensity_km_per_mol": {"r²SCAN+rVV10": 1.0, "rev-vdW-DF2": 1.4, "PBEsol": 1.2}, "in_plane_intensity_km_per_mol": {"PBEsol": 3.1}}, {"assignment": "twist of CH₂ on two C", "at": "C162", "share_percent": 71, "modes": 1, "harmonic_per_cm": {"r²SCAN+rVV10": 1333, "rev-vdW-DF2": 1292, "PBEsol": 1275}, "harmonic_with_D_per_cm": 976, "normal_intensity_km_per_mol": {"r²SCAN+rVV10": 1.3, "rev-vdW-DF2": 3.1, "PBEsol": 6.1}, "in_plane_intensity_km_per_mol": {"PBEsol": 1.4}}, {"assignment": "bend of NH on two Si", "at": "N134", "modes": 1, "harmonic_per_cm": {"r²SCAN+rVV10": 1297, "rev-vdW-DF2": 1268, "PBEsol": 1257}}, {"assignment": "twist of CH₂ on C and Si", "at": "C163", "share_percent": 35, "mixed_with": "rock of CH₃ on C (32%)", "modes": 1, "harmonic_per_cm": {"r²SCAN+rVV10": 1227, "rev-vdW-DF2": 1193, "PBEsol": 1178}, "harmonic_with_D_per_cm": 1000, "normal_intensity_km_per_mol": {"r²SCAN+rVV10": 2.1, "rev-vdW-DF2": 1.3, "PBEsol": 1.2}, "in_plane_intensity_km_per_mol": {"PBEsol": 9.7}}, {"assignment": "wag of CH₂ on C and Si", "at": "C163", "share_percent": 67, "mixed_with": "rock of CH₃ on C (16%)", "modes": 1, "harmonic_per_cm": {"r²SCAN+rVV10": 1211, "rev-vdW-DF2": 1180, "PBEsol": 1165}, "harmonic_with_D_per_cm": 1008, "normal_intensity_km_per_mol": {"r²SCAN+rVV10": 0.4, "rev-vdW-DF2": 0.3, "PBEsol": 0.9}, "in_plane_intensity_km_per_mol": {"PBEsol": 17}}, {"assignment": "bend of NH on two Si", "at": "N101 N104", "modes": 2, "harmonic_per_cm": {"r²SCAN+rVV10": 1196, "rev-vdW-DF2": 1170, "PBEsol": 1161}, "range_per_cm": [1186, 1216], "by_field_per_cm": {"normal": 1189, "in_plane": 1196}}, {"assignment": "C–C stretch of CH₂ on C and Si", "at": "C163", "share_percent": 50, "mixed_with": "rock of CH₃ on C (26%)", "modes": 1, "harmonic_per_cm": {"r²SCAN+rVV10": 1085, "rev-vdW-DF2": 1061, "PBEsol": 1067}, "normal_intensity_km_per_mol": {"r²SCAN+rVV10": 0.0, "rev-vdW-DF2": 0.0, "PBEsol": 0.2}, "bond_Å": {"r²SCAN+rVV10": 1.529, "rev-vdW-DF2": 1.532, "PBEsol": 1.525}, "force_constant_eV_per_Å2": 17.2}, {"assignment": "C–C stretch of CH₃ on C", "at": "C161", "share_percent": 64, "mixed_with": "wag of CH₂ on C and Si (19%)", "modes": 1, "harmonic_per_cm": {"r²SCAN+rVV10": 1048, "rev-vdW-DF2": 1023, "PBEsol": 1031}, "normal_intensity_km_per_mol": {"r²SCAN+rVV10": 0.0, "rev-vdW-DF2": 0.0, "PBEsol": 0.3}, "bond_Å": {"r²SCAN+rVV10": 1.523, "rev-vdW-DF2": 1.528, "PBEsol": 1.522}, "force_constant_eV_per_Å2": 18.3}, {"assignment": "antisymmetric Si–N stretch of NH on two Si", "at": "N134", "share_percent": 79, "modes": 1, "harmonic_per_cm": {"r²SCAN+rVV10": 1024, "rev-vdW-DF2": 993, "PBEsol": 993}, "bond_Å": {"r²SCAN+rVV10": 1.698, "rev-vdW-DF2": 1.711, "PBEsol": 1.709}, "force_constant_eV_per_Å2": 22.1}, {"assignment": "twist of CH₂ on C and Si", "at": "C163", "share_percent": 41, "mixed_with": "rock of CH₃ on C (25%)", "modes": 1, "harmonic_per_cm": {"r²SCAN+rVV10": 1003, "rev-vdW-DF2": 977, "PBEsol": 966}}, {"assignment": "antisymmetric Si–N stretch of NH on two Si", "at": "N101", "share_percent": 77, "coupling_percent": 4, "modes": 1, "harmonic_per_cm": {"r²SCAN+rVV10": 936, "rev-vdW-DF2": 913, "PBEsol": 916}, "normal_intensity_km_per_mol": {"r²SCAN+rVV10": 1.5, "rev-vdW-DF2": 0.2, "PBEsol": 0.0}, "bond_Å": {"r²SCAN+rVV10": 1.712, "rev-vdW-DF2": 1.721, "PBEsol": 1.721}, "force_constant_eV_per_Å2": 20.2}, {"assignment": "bend of NH on two Si", "at": "N104 N134", "modes": 1, "harmonic_per_cm": {"r²SCAN+rVV10": 921, "rev-vdW-DF2": 937, "PBEsol": 967}, "harmonic_with_D_per_cm": 664}, {"assignment": "C–C stretch of CH₂ on C and Si", "at": "C163", "share_percent": 32, "mixed_with": "rock of CH₃ on C (25%); C–C stretch of CH₃ on C (23%)", "modes": 1, "harmonic_per_cm": {"r²SCAN+rVV10": 904, "rev-vdW-DF2": 883, "PBEsol": 889}, "normal_intensity_km_per_mol": {"r²SCAN+rVV10": 0.0, "rev-vdW-DF2": 0.3, "PBEsol": 1.9}, "bond_Å": {"r²SCAN+rVV10": 1.529, "rev-vdW-DF2": 1.532, "PBEsol": 1.525}, "force_constant_eV_per_Å2": 17.2}, {"assignment": "rock of NH₂ on Si", "at": "N143 N152", "modes": 2, "harmonic_per_cm": {"r²SCAN+rVV10": 884, "rev-vdW-DF2": 871, "PBEsol": 870}, "range_per_cm": [875, 900], "by_field_per_cm": {"normal": 899, "in_plane": 883}, "harmonic_with_D_per_cm": 703}, {"assignment": "Si–N stretch of NH₂ on Si", "at": "N143 N152", "modes": 2, "harmonic_per_cm": {"r²SCAN+rVV10": 842, "rev-vdW-DF2": 816, "PBEsol": 829}, "range_per_cm": [838, 853], "by_field_per_cm": {"normal": 852, "in_plane": 840}, "harmonic_with_D_per_cm": 805, "bond_Å": {"r²SCAN+rVV10": 1.721, "rev-vdW-DF2": 1.734, "PBEsol": 1.726}, "force_constant_eV_per_Å2": 20.9}, {"assignment": "rock of CH₂ on C and Si", "at": "C163", "share_percent": 29, "mixed_with": "rock of CH₃ on C (20%)", "modes": 1, "harmonic_per_cm": {"r²SCAN+rVV10": 813, "rev-vdW-DF2": 795, "PBEsol": 788}, "normal_intensity_km_per_mol": {"r²SCAN+rVV10": 0.1, "rev-vdW-DF2": 0.2, "PBEsol": 1.1}}, {"assignment": "Si–C stretch of CH₂ on C and Si", "at": "C163", "share_percent": 29, "modes": 2, "harmonic_per_cm": {"r²SCAN+rVV10": 739, "rev-vdW-DF2": 731, "PBEsol": 731}, "range_per_cm": [737, 767], "normal_intensity_km_per_mol": {"r²SCAN+rVV10": 2.0, "rev-vdW-DF2": 3.5, "PBEsol": 3.6}, "bond_Å": {"r²SCAN+rVV10": 1.853, "rev-vdW-DF2": 1.865, "PBEsol": 1.86}, "force_constant_eV_per_Å2": 15.2}, {"assignment": "symmetric Si–Cl stretch of Cl on Si", "at": "Cl171", "share_percent": 54, "mixed_with": "skeletal bend at Si on C, two Cl and N (21%)", "coupling_percent": 17, "modes": 1, "harmonic_per_cm": {"r²SCAN+rVV10": 483, "rev-vdW-DF2": 467, "PBEsol": 468}, "harmonic_with_D_per_cm": 463, "bond_Å": {"r²SCAN+rVV10": 2.072, "rev-vdW-DF2": 2.09, "PBEsol": 2.081}, "force_constant_eV_per_Å2": 12.1}], "strongest_left_out_for_their_coupling": ["bend of NH on two Si", "symmetric Si–N stretch of NH on two Si", "antisymmetric Si–N stretch of NH on two Si", "antisymmetric Si–Cl stretch of Cl on Si", "torsion of NH₂ on Si", "rock of CH₂ on C and Si"], "agreement": "rev-vdW-DF2's wavenumbers lie a mean 2.6% below r²SCAN+rVV10's, and it agrees on the order of 111 of 111 pairs of bands 20 to 200 cm⁻¹ apart. PBEsol's wavenumbers lie a mean 2.9% below r²SCAN+rVV10's, and it agrees on the order of 105 of 106 pairs of bands 20 to 200 cm⁻¹ apart.", "positions_Å": "Si86 1.52 9.82 11.77; Si89 3.90 11.63 11.77; Si92 1.14 12.76 11.78; N101 4.56 10.05 11.68; N104 2.21 6.51 11.70; H125 4.20 9.42 12.40; H128 3.02 6.36 12.31; N134 1.96 8.88 13.16; H140 1.90 7.88 12.85; N143 4.35 12.53 13.17; H147 3.92 12.21 14.02; H149 5.33 12.74 13.29; N152 0.15 12.68 13.18; H155 -0.51 13.42 13.36; H158 0.63 12.39 14.03; Si160 1.89 8.96 14.84; C161 5.34 6.82 15.96; C162 4.44 7.80 15.22; C163 2.98 7.70 15.65; H164 4.98 5.79 15.86; H165 5.38 7.05 17.03; H166 6.37 6.86 15.58; H167 4.80 8.82 15.38; H168 4.51 7.61 14.15; H169 2.87 7.81 16.74; H170 2.57 6.71 15.40; Cl171 2.42 10.84 15.52; Cl173 -0.01 8.68 15.63"}, "difference_spectrum": {"about": "r²SCAN+rVV10's harmonic spectrum of the moving groups alone, after the step less before, for a field along the normal, with Gaussian lines 20 cm⁻¹ wide at half height. These are its largest peaks above 1140 cm⁻¹ that come from the bands given, each as the km/mol of one line of the same height. A band that only shifts makes a loss beside a gain, though one of the two can be too low or too weak to be listed. Gases aren't included. Nor are any groups that were held, whose intensities can change by as much or more, as an adsorbate screens or turns them.", "peaks": [{"per_cm": 3606, "mostly": "antisymmetric N–H stretch of weakly hydrogen-bonded NH₂ on Si"}, {"per_cm": 3504, "mostly": "symmetric N–H stretch of weakly hydrogen-bonded NH₂ on Si"}, {"per_cm": 3461, "mostly": "N–H stretch of weakly hydrogen-bonded NH on two Si"}, {"per_cm": 3395, "mostly": "N–H stretch of weakly hydrogen-bonded NH on two Si"}, {"per_cm": 3309, "mostly": "N–H stretch of hydrogen-bonded NH on two Si"}, {"per_cm": 3090, "gain": 25, "mostly": "antisymmetric C–H stretch of CH₃ on C"}, {"per_cm": 3042, "mostly": "N–H stretch of hydrogen-bonded NH on two Si, mixed with one C–H stretch"}, {"per_cm": 3012, "gain": 8.3, "mostly": "symmetric C–H stretch of CH₃ on C"}, {"per_cm": 1531, "mostly": "scissor of NH₂ on Si"}, {"per_cm": 1297, "mostly": "bend of NH on two Si"}, {"per_cm": 1226, "mostly": "bend of NH on two Si"}, {"per_cm": 1186, "mostly": "bend of NH on two Si"}], "held_groups": "By PBEsol's forces in fields of ±0.1 V/Å, and with each bond as a local mode, the held bonds' stretches' summed normal intensity goes from 193 to 161 km/mol for 19 N–H."}, "run_times": ["r²SCAN+rVV10 relaxation in VASP, after a rough warm-up in PBEsol, 2 runs (159 to 171 atoms): 605 to 837 s each on 32 vCPUs (AMD EPYC).", "r²SCAN+rVV10 force constants and dipole derivatives by finite differences in VASP, after a rough warm-up in PBEsol, 18 runs (159 to 171 atoms): 1,017 to 6,663 s each on 32 vCPUs (AMD EPYC, Intel Xeon).", "rev-vdW-DF2 relaxation in VASP, after a rough warm-up in PBEsol, 2 runs (159 to 171 atoms): 1,133 to 1,326 s each on 16 vCPUs (AMD EPYC, Intel Xeon).", "rev-vdW-DF2 force constants and dipole derivatives by finite differences in VASP, after a rough warm-up in PBEsol, 15 runs (159 to 171 atoms): 921 to 8,516 s each on 16 vCPUs (AMD EPYC, Intel Xeon).", "PBEsol relaxation in VASP, after a rough warm-up in PBEsol, 2 runs (159 to 171 atoms): 748 to 1,261 s each on 16 vCPUs (AMD EPYC).", "PBEsol force constants and dipole derivatives by finite differences in VASP, after a rough warm-up in PBEsol, 15 runs (159 to 171 atoms): 555 to 4,212 s each on 16 vCPUs (AMD EPYC, Intel Xeon).", "PBEsol Born charges by perturbation theory in VASP, after a rough warm-up in PBEsol, 2 runs (159 to 171 atoms): 4,001 to 4,253 s each on 16 vCPUs (AMD EPYC).", "PBEsol forces in two fields along the normal in VASP, after a rough warm-up in PBEsol, 2 runs (159 to 171 atoms): 367 to 426 s each on 16 vCPUs (AMD EPYC)."]}